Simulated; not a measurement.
{"series": "Rh(cyclo[CH2CH2CHCHCH2CHCHCH])(Cp)* (Cp is cyclopentadienyl, C5H5), on the clean faces of conductors", "what_changes": "the face", "about": "These values are gathered from the members' own records, and the series may have further members that aren't given here. A pair of members is compared in the methods that have both. The methods disagree on it if two put it in opposite orders, each by more than any stated margin, and it's otherwise too close to tell if one is within that margin. Signs are counted likewise. A percentage is null where the mean size is within the margin. Agreement between methods doesn't show that they're right.", "quantities": [{"quantity": "the energy of Rh(solid) + 13 CH4(g) → Rh(cyclo[CH2CH2CHCHCH2CHCHCH])(Cp)* + 18 H2(g), in eV", "methods_and_checks": ["Plane-wave PAW DFT. rev-vdW-DF2 made the structures and vibrations, from starts that learned potentials proposed, and r²SCAN+rVV10, optB88-vdW and RPBE are single points on those structures. optB88-vdW is close kin to rev-vdW-DF2, so their agreement shows little, and RPBE has no dispersion, so it binds large fragments too weakly. A star marks what is adsorbed. Each fragment is alone in its cell on a clean face, where a film that grows is crowded and rough. Energies are electronic, with no zero-point energy unless they say so. Against 9 binding energies of H, O and small molecules on Ru, Rh and Ir, derived from measurements, the mean absolute error was 0.33 eV (29% of the mean size) in rev-vdW-DF2, 0.49 (43%) in r²SCAN+rVV10, 0.33 (29%) in optB88-vdW and 0.29 (25%) in RPBE. In rev-vdW-DF2, all of them were too strong. RPBE's error is mostly that of NH₃ and two alkanes, which it binds too weakly or not at all. In rev-vdW-DF2, 7 differences between them of over 0.2 eV (0.61 on average) were 25% off, and 100% had the right sign. So rev-vdW-DF2 missed our pass mark (0.2 eV and 25%, with differences under 50% off and 85% right in sign). Trends between faces are barely tested. No measured case had a halogen, a precursor or a large ligand, or was on Mo or a compound. In all 26 whole reactions that were checked against tabulated enthalpies (of metal halides, carbonyls and RuO₄), all four methods put the way from the gaseous precursor to the film too far uphill, by a mean 1.6 to 1.9 eV a molecule (47% to 57% of the mean size). Their spread doesn't show this error, and how it's shared among the steps is unknown."], "members": [{"member": "Rh(100)", "note": "It has a ring that lies on the slab, and holds its Rh by only one carbon, so it's well on the way to splitting.", "rev-vdW-DF2": 10.36, "r²SCAN+rVV10": 11.31, "optB88-vdW": 10.46, "RPBE": 15.5}, {"member": "Rh(111)", "note": "It is 0.15 eV higher in rev-vdW-DF2 in the lowest pose found with no bond past the usual limit.", "rev-vdW-DF2": 11.35, "r²SCAN+rVV10": 12.5, "optB88-vdW": 11.41, "RPBE": 16.13}, {"member": "Rh(211)", "note": "It has a ring that lies on the slab, and holds its Rh by only one carbon, so it's well on the way to splitting. In DFT 1 of its 5 starts didn't stay whole, and the lowest of those became Rh(cyclo[CH2CH2CHCHCH2CHCHCH])* + (Cp)*, so this minimum may be a high and short-lived one, whose energy is no guide to how strongly the face binds it.", "rev-vdW-DF2": 10.11, "r²SCAN+rVV10": 11.19, "optB88-vdW": 10.18, "RPBE": 15.03}], "agreement": {"margin": 0.05, "all methods but RPBE": {"on_each_member's_sign": {"agree": 3, "disagree": 0}, "on_each_pair's_order": {"agree": 3, "disagree": 0}}, "all methods": {"on_each_member's_sign": {"agree": 3, "disagree": 0}, "on_each_pair's_order": {"agree": 3, "disagree": 0}}, "r²SCAN+rVV10 against rev-vdW-DF2": {"on_each_member's_sign": {"agree": 3, "disagree": 0}, "on_each_pair's_order": {"agree": 3, "disagree": 0}, "mean_difference": 1.06, "mean_absolute_difference_as_percent_of_the_mean_size": 10.0, "mean_absolute_difference_in_changes_between_members_as_percent_of_their_mean_size": 16.1}, "optB88-vdW against rev-vdW-DF2": {"on_each_member's_sign": {"agree": 3, "disagree": 0}, "on_each_pair's_order": {"agree": 3, "disagree": 0}, "mean_difference": 0.0767, "mean_absolute_difference_as_percent_of_the_mean_size": 0.7, "mean_absolute_difference_in_changes_between_members_as_percent_of_their_mean_size": 3.2}, "RPBE against rev-vdW-DF2": {"on_each_member's_sign": {"agree": 3, "disagree": 0}, "on_each_pair's_order": {"agree": 3, "disagree": 0}, "mean_difference": 4.95, "mean_absolute_difference_as_percent_of_the_mean_size": 46.6, "mean_absolute_difference_in_changes_between_members_as_percent_of_their_mean_size": 29.0}}}]}